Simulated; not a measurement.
{"formula": "LiV3O8", "space_group": "P2_1/m", "property": "relaxed structure and ground state", "method": {"name": "PBE+D3", "program": "dft", "in_general": "The crystal is relaxed with density functional theory in a plane-wave PAW code, using PBE+D3, with spin. That is PBE, a GGA functional, with the D3(BJ) correction for dispersion forces. DFT starts from a learned potential's guess (PET-MAD or PET-OMat) where that lies near the starting structure, and from the starting structure too where the guess goes far. A few collinear magnetic orders are tried wherever a moment survives, and the relaxation keeps the starting symmetry unless such an order lowers it. All this is at 0 K, for perfectly ordered crystals, without zero-point energy, spin–orbit coupling or a Hubbard U."}, "values": {"volume_Å3_per_atom": 11.23, "density_g_per_cm3": 3.55, "formation_energy_eV_per_atom": -2.297, "band_gap_eV": 1.6, "least_direct_gap_eV": 1.91, "magnetic_order": "none"}, "structure": {"cell": {"a": 6.653, "b": 3.556, "c": 11.759, "beta": 104.4}, "sites": [["Li", "2e", 0.183, 0.25, 0.18], ["V", "2e", 0.6983, 0.25, 0.038], ["V", "2e", 0.7285, 0.25, 0.3072], ["V", "2e", 0.866, 0.25, 0.5808], ["O", "2e", 0.0548, 0.25, 0.4288], ["O", "2e", 0.1814, 0.25, 0.676], ["O", "2e", 0.3922, 0.25, 0.9586], ["O", "2e", 0.5007, 0.25, 0.2197], ["O", "2e", 0.6646, 0.25, 0.4506], ["O", "2e", 0.7583, 0.25, 0.689], ["O", "2e", 0.8265, 0.25, 0.9375], ["O", "2e", 0.8764, 0.25, 0.1731]], "relaxed_in": "PBE+D3", "starting_structure": "a calculated one from the Materials Project", "before_relaxation": {"space_group": "P2_1/m", "cell": {"a": 6.658, "b": 3.557, "c": 11.718, "beta": 104.44}, "sites": [["Li", "2e", 0.1839, 0.25, 0.1822], ["V", "2e", 0.6966, 0.25, 0.0385], ["V", "2e", 0.7292, 0.25, 0.307], ["V", "2e", 0.8699, 0.25, 0.5809], ["O", "2e", 0.0508, 0.25, 0.4286], ["O", "2e", 0.1827, 0.25, 0.6751], ["O", "2e", 0.3929, 0.25, 0.9582], ["O", "2e", 0.5001, 0.25, 0.2186], ["O", "2e", 0.6666, 0.25, 0.4515], ["O", "2e", 0.764, 0.25, 0.691], ["O", "2e", 0.8253, 0.25, 0.9375], ["O", "2e", 0.8752, 0.25, 0.1745]]}}, "notes_on_the_results": {"notes": ["Relaxed LiV₃O₈: space group P2_1/m, 24 atoms in the primitive cell, 11.23 Å³ per atom, 3.55 g/cm³", "Neighbours: Li has 6 O at 2.02 to 2.32 Å [LiO₆ octahedron, uneven bonds, angles 77 to 105°]. V1 has 5 O at 1.62 to 2.02 Å [distorted VO₅ square pyramid]. V2 has 6 O (1 at 1.61 and 5 at 1.84 to 2.28 Å) [VO₆ octahedron, uneven bonds, angles 73 to 107°]. V3 has 6 O (4 at 1.61 to 1.87, 1 at 2.12 and 1 at 2.43 Å) [VO₆ octahedron, uneven bonds, angles 75 to 107°]. O1 has 4 V (2 at 1.87, 1 at 2.28 and 1 at 2.43 Å, the nearest two 145° apart). O2 has 3 V (2 at 1.87 and 1 at 2.12 Å, the nearest two 144° apart). O3 has 3 V (2 at 1.88 and 1 at 2.02 Å). O4 has 1 V at 1.61 Å and 1 Li at 2.05 Å. O5 has 2 V at 1.77 and 1.84 Å (120° apart). O6 and O7 have 1 V at 1.61 to 1.62 Å and 2 Li at 2.24 to 2.32 Å. O8 has 2 V at 1.73 and 2.05 Å and 1 Li at 2.02 Å. The shortest V–V distance is 3.12 Å, Li–V 3.24 Å and Li–Li 3.56 Å.", "Formation energy: −2.297 eV per atom, from bcc Li (space group Im-3m), bcc V (space group Im-3m) and O₂ molecules.", "Magnetism: no moments survive from a start with parallel spins.", "Band gap (PBE+D3): 1.60 eV, indirect, from a point near k = (0.49, 0.45, −0.47) to the zone-boundary point k = (0.5, 0, 0). The least direct gap is 1.91 eV, at a point near k = (0.33, 0, −0.22). Here k is in the reciprocal axes of the conventional cell."]}, "run_times": {"this_calculation": ["The learned potential PET-OMat, first guess at the structure, which DFT may not use (24 atoms): 15 s on 4 vCPUs (AMD EPYC).", "PBE+D3 single point, 2 runs (24 atoms): 26 s (144 k-points) and 46 s (40 k-points, spin-polarised) on 4 vCPUs (AMD EPYC).", "PBE+D3 relaxation (24 atoms, 40 k-points, 9 steps): 11 s on 16 vCPUs (Intel Xeon).", "PBE+D3 single point with band energies (24 atoms, 40 k-points, bands at 100 k-points): 21 s on 16 vCPUs (AMD EPYC).", "PBE+D3 single point with band energies (24 atoms, 40 k-points, bands at 42 k-points): 16 s on 4 vCPUs (AMD EPYC).", "s-dftd3, D3 dispersion energies at several volumes (24 atoms): 1 s on 4 vCPUs (AMD EPYC).", "Together these used 15 vCPU-minutes."]}}